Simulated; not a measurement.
{"formula": "La6Sb3AsP2", "space_group": "C2/m", "property": "electric field gradients and quadrupole couplings", "method": {"name": "r²SCAN+rVV10", "program": "dft", "known_error": "In our tests on 74 crystals, 83 quadrupole couplings of various elements lay typically 10% from the measured ones, and within 25% four times in five, though small ones can be far off."}, "notes": ["The gradients are for atoms at rest. Vzz is the tensor's principal value of largest size. A coupling is the size of eQVzz/h, for the isotope's tabulated quadrupole moment Q (Stone, IAEA, INDC(NDS)-0833, 2021). A site's number counts its element's sites in the structure's order.", "Spin–orbit coupling is left out, which can move the gradients at and beside Sb. In our tests it moved some heavy elements' by next to nothing, and Bi's in Bi₂Se₃ by over half."], "values": {"sites": {"La1": {"Vzz_1e21_V_per_m2": 0.54, "asymmetry": 0.37, "isotope": "139La", "quadrupole_coupling_size_MHz": 2.71, "highest_NQR_line_MHz": 0.572}, "La2": {"Vzz_1e21_V_per_m2": 0.64, "asymmetry": 0.07, "isotope": "139La", "quadrupole_coupling_size_MHz": 3.21, "highest_NQR_line_MHz": 0.687}, "La3": {"Vzz_1e21_V_per_m2": 0.52, "asymmetry": 0.18, "isotope": "139La", "quadrupole_coupling_size_MHz": 2.57, "highest_NQR_line_MHz": 0.549}, "Sb1": {"Vzz_1e21_V_per_m2": 0.63, "asymmetry": 0.05, "isotope": "121Sb", "quadrupole_coupling_size_MHz": 8.22, "highest_NQR_line_MHz": 2.46}, "Sb2": {"Vzz_1e21_V_per_m2": -0.38, "asymmetry": 0.36, "isotope": "121Sb", "quadrupole_coupling_size_MHz": 4.92, "highest_NQR_line_MHz": 1.44}, "As": {"Vzz_1e21_V_per_m2": -0.6, "asymmetry": 0.76, "Vzz_axis": "at 55° to its shortest bond (to La)", "isotope": "75As", "quadrupole_coupling_size_MHz": 4.49, "highest_NQR_line_MHz": 2.45}, "P": {"Vzz_1e21_V_per_m2": -0.29, "asymmetry": 0.39}}}, "structure": {"cell": {"a": 19.481, "b": 4.447, "c": 8.949, "beta": 103.77}, "sites": [["La", "4i", 0.164, 0, 0.5954], ["La", "4i", 0.1712, 0, 0.0722], ["La", "4i", 0.495, 0, 0.257], ["Sb", "2a", 0, 0, 0], ["Sb", "4i", 0.3339, 0, 0.6672], ["As", "2c", 0, 0, 0.5], ["P", "4i", 0.3328, 0, 0.166]], "relaxed_in": "r²SCAN+rVV10", "starting_structure": "a calculated one from the Alexandria database"}, "ground_state": {"method": "r²SCAN+rVV10", "program": "dft", "energy_above_hull_meV_per_atom": 26, "magnetic_order": "none"}, "notes_on_the_results": {"notes": ["By Löwdin's projections, As's p orbital along the axis of Vzz holds 1.34 electrons, and the two across it 1.33 each on average. These counts move charge from anions to cations, so they compare only between sites with like neighbours, and to about 0.03 electron. In our tests an imbalance of under 0.2 electron followed the gradient poorly.", "At La1, La2, La3, Sb1, Sb2 and P, a coarser mesh of k-points may change the gradient by up to a quarter, or by 0.04 × 10²¹ V/m² where it is small."]}, "run_times": {"this_property": ["r²SCAN+rVV10 single point with electric field gradients, 2 runs (12 atoms): 19 s (270 k-points) and 28 s (525 k-points) on 16 vCPUs (AMD EPYC).", "r²SCAN+rVV10 single point (12 atoms, 270 k-points): 44 s on 16 vCPUs (AMD EPYC).", "Together these used 24 vCPU-minutes."]}}